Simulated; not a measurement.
{"film": "amorphous Nb₂O₅", "guest": "Cu", "charge": "+2", "method": "Plane-wave PAW DFT in our DFT code, at Γ, in fixed periodic cells with one added atom of the guest. Many starts were proposed by a learned potential, and r²SCAN found every structure here, with a cutoff of 330 eV, coarse grids and a held total spin. Energies are single points at those structures, with a free spin and the program's search for lower electronic states, in r²SCAN, r²SCAN+rVV10 and PBEsol at 570 eV, and in HSE06 and DD-PBE0 at 510 eV. (The cutoffs are smooth, and the program's warnings quote their upper ends, 10% higher.) Another method may prefer another site, spin or path than r²SCAN's. DD-PBE0 is PBE0 with 1/ε∞ of exact exchange, here 0.21. A full shell with a wide gap was tested for a magnetic state only in r²SCAN. There is no spin–orbit coupling, and no thermal or zero-point term. A cell's highest filled and lowest empty Kohn–Sham levels are given where they lie at the guest, shifted for its images, which can put them outside the gap.", "cells": "The film is modelled by 6 periodic cells, with no surface, which were chosen from 8 for a low energy and a wide gap. First the learned potential PET-MAD-S 1.6 quenched them from the melt at a median rate of about 60 K/ps, with springs to keep hot anions from pairing. r²SCAN, in an earlier build of our DFT code, then aged each by keeping whichever of over 100 local disturbances lowered it, and r²SCAN+rVV10 relaxed it to zero stress. This record uses 2 of them.", "check_against_measurements": "This film and charge haven't been checked. In the method's main check, which it missed, singly charged ions' barriers in SiO₂ and As₂Se₃ were about a quarter too low. Six looser comparisons were from 56% too low to 31% too high, and four disputed or doubtful measurements were missed by factors of 2 to 9.", "known_errors": "Cells' barriers scatter by a median 21% of their mean. A missed chain leaves a barrier too high, and a missed site too low. Searched twice as hard from another seed, 11 barriers under 2.8 eV moved by a mean of 7% (37% at worst). Higher ones are usually too high: 11 moved by a mean of 12% (39% at worst), mostly downwards. The RPA, at r²SCAN's structures, differed from 113 full shells' barriers by a mean of 4%, and VASP's r²SCAN from 14 barriers by 1%. In cells four times as large, 9 barriers at charge +1 moved by a mean of 1.4%, and 3 other saddles weren't found again. Real films have rarer and deeper traps, and other defects, than a few small cells do.", "film_alone": {"atoms_in_a_cell": {"Nb": 30, "O": 75}, "density_g_per_cm3": 4.68, "r²SCAN_permittivity_at_Γ_as_a_median_of_three_cells": {"static": 28.26, "optical": 4.8}, "gap_at_Γ_eV": {"r²SCAN": 3.12, "r²SCAN+rVV10": 3.12, "PBEsol": 2.72, "HSE06": 4.12, "DD-PBE0": 4.53}}, "definitions": "A cell's barrier is the highest top on the lowest chain of hops found that takes the guest from its lowest site to a site at least 10 Å away, and counts from the lowest site. The search, in r²SCAN, pulled the guest from the low sites in many directions, ran elastic bands between some of them, converged the saddles that mattered, and relaxed to both sides of each. The other methods were run only at the first site and r²SCAN's one or two highest tops, so they can miss their own highest. It's that atom's own barrier, with no field and no other defect. The charge is the whole cell's, and the barrier has no correction for its images. The film's strain energy is that of its atoms as they stand, with the guest taken away, over the untouched film. Its lasting change compares the last site with the first, each emptied and relaxed. Two of the film's atoms count as bonded up to 0.33 Å over their covalent radii's sum, unless both are Si, Ge, B or P and they share two or more N, O or C neighbours. A bond is listed as broken or made only if their distance also changes by over 0.5 Å, and a metal's contacts with metals, Si or Ge aren't listed.", "this_charge's_mean_energy_over_the_stablest_at_mid-gap_eV": {"r²SCAN": 0.0, "HSE06": 0.0}, "methods_spread_percent_of_r²SCAN's": 20, "methods_agree_on_the_cells'_order": true, "rates": {"about": "log₁₀ of the rate a second of such a move, from each method's mean barrier, with an assumed prefactor of 10¹³ a second, no field, and the film and the charge unchanged. An error of 0.2 eV is 1.5 powers of ten at 400 °C.", "100 °C": {"r²SCAN": -8.2, "r²SCAN+rVV10": -8.1, "PBEsol": -5.0, "HSE06": -9.1, "DD-PBE0": -9.0, "r²SCAN's_slowest_and_fastest_cells": [-11.1, -5.3]}, "400 °C": {"r²SCAN": 1.2, "r²SCAN+rVV10": 1.3, "PBEsol": 3.0, "HSE06": 0.7, "DD-PBE0": 0.8, "r²SCAN's_slowest_and_fastest_cells": [-0.4, 2.8]}}, "by_cell": {"cell 1": {"search": "451 pulls and 10 bands met 186 sites and 54 converged saddles, in 14,736 force calls, of which the last 4,019 gained little or nothing.", "r²SCAN": {"lowest_site": {"film's_bonds_changed": {"broken": {"Nb–O": 1}}, "neighbours_Å": "O 1.95, O 1.96, O 2.02, O 2.06", "guest's_Bader_charge_e": 1.26, "cell's_moment_μB": 1.0, "guest's_Hirshfeld_moment_μB": 0.67, "highest_filled_level": {"over_the_film's_valence_edge_eV": -0.05, "share_on_the_guest": 0.25}, "lowest_empty_level": {"over_the_film's_valence_edge_eV": 1.75, "share_on_the_guest": 0.61}, "film's_strain_energy_eV": 2.48, "atoms_within_3.6_Å_of_the_guest_xyz": "O 0.97 -0.84 -1.47; O 0.57 1.69 -0.82; O -0.53 0.65 1.83; O -1.26 -1.46 0.72; O 1.87 -1.38 1.93; Nb -2.18 -0.54 2.20; O -2.95 0.92 0.71; O 2.52 1.74 1.35; O -0.93 -2.77 -1.69; O 3.08 -1.61 -0.02; Nb -0.14 2.53 -2.42; O 0.59 -3.44 0.54; O -1.14 3.12 1.20; Nb 3.31 -0.12 1.37"}, "highest_top": {"distance_from_the_lowest_site_Å": 5.6, "film's_bonds_changed_since_then": {"broken": {"Nb–O": 1}, "made": {"Nb–O": 1}}, "neighbours_Å": "O 1.88, O 1.89, O 2.01, O 2.32, O 2.49", "guest's_Bader_charge_e": 1.19, "cell's_moment_μB": 1.0, "guest's_Hirshfeld_moment_μB": 0.62, "highest_filled_level": {"over_the_film's_valence_edge_eV": 0.19, "share_on_the_guest": 0.59}, "lowest_empty_level": {"over_the_film's_valence_edge_eV": 1.56, "share_on_the_guest": 0.59}, "film's_strain_energy_eV": 2.1, "atoms_within_3.6_Å_of_the_guest_xyz": "O 1.83 0.08 0.42; O 0.21 -1.82 -0.45; O -0.58 0.26 -1.91; O 0.44 2.17 -0.71; O 0.18 1.58 1.92; Nb 1.56 2.14 0.75; O -0.86 -0.92 2.55; Nb -1.14 -1.59 -2.17; O -2.71 -1.10 -0.48; Nb 2.75 -1.39 -0.41; Nb -1.06 2.12 -2.25; O 2.52 -0.85 -2.22; O 2.25 -2.62 0.99"}, "hops": [{"top_eV": 1.23, "neighbours_at_the_top_Å": "O 1.89, O 1.92, O 1.94, O 2.15", "next_site_eV": 0.67, "neighbours_there_Å": "O 1.88, O 1.89, O 1.91", "guest_moves_Å": 4.6, "film's_largest_move_Å": 0.6, "lesser_sites_passed": 2}, {"top_eV": 1.01, "neighbours_at_the_top_Å": "O 1.88, O 1.96, O 2.08, O 2.26", "next_site_eV": 0.44, "neighbours_there_Å": "O 1.95, O 2.02, O 2.06, O 2.10, O 2.38, O 2.45", "guest_moves_Å": 4.2, "film's_largest_move_Å": 0.6, "lesser_sites_passed": 2}, {"top_eV": 1.04, "neighbours_at_the_top_Å": "O 1.88, O 1.99, O 2.02, O 2.53", "next_site_eV": 0.17, "neighbours_there_Å": "O 1.89, O 1.91, O 1.93, O 1.96", "guest_moves_Å": 2.3, "film's_largest_move_Å": 0.6}, {"top_eV": 1.36, "neighbours_at_the_top_Å": "O 1.88, O 1.89, O 2.01, O 2.32, O 2.49", "next_site_eV": 0.98, "neighbours_there_Å": "O 1.92, O 1.94, O 2.00, O 2.01, O 2.04", "guest_moves_Å": 3.3, "film's_largest_move_Å": 0.3, "lesser_sites_passed": 1}, {"top_eV": 1.31, "neighbours_at_the_top_Å": "O 1.78, O 1.85, O 1.92, O 2.01", "next_site_eV": 0.53, "neighbours_there_Å": "O 1.96, O 1.96, O 1.97, O 1.99", "guest_moves_Å": 3.7, "film's_largest_move_Å": 1.0, "lesser_sites_passed": 5}, {"top_eV": 1.2, "neighbours_at_the_top_Å": "O 1.93, O 2.03, O 2.04, O 2.26, O 2.32", "next_site_eV": 1.13, "neighbours_there_Å": "O 1.95, O 2.00, O 2.02, O 2.04", "guest_moves_Å": 1.3, "film's_largest_move_Å": 0.7}], "film's_bonds_changed_at_the_end": {"broken": {"Nb–O": 2}, "made": {"Nb–O": 2}}, "lasting_change_in_the_film_eV": 0.28}}, "cell 2": {"search": "16 paths that a learned potential proposed, 745 pulls and 24 bands met 384 sites and 90 converged saddles, in 27,990 force calls, of which the last 2,939 gained little or nothing. It had gone on from a lower site that was found after it first ended.", "r²SCAN": {"lowest_site": {"film's_bonds_changed": {"broken": {"Nb–O": 15}, "made": {"Nb–O": 15}}, "neighbours_Å": "O 1.94, O 1.95, O 1.95, O 2.09, O 2.34", "guest's_Bader_charge_e": 1.3, "cell's_moment_μB": 1.0, "guest's_Hirshfeld_moment_μB": 0.67, "highest_filled_level": {"over_the_film's_valence_edge_eV": 0.14, "share_on_the_guest": 0.62}, "lowest_empty_level": {"over_the_film's_valence_edge_eV": 1.9, "share_on_the_guest": 0.58}, "film's_strain_energy_eV": 1.13, "atoms_within_3.6_Å_of_the_guest_xyz": "O 1.77 -0.67 -0.46; O -0.10 -1.90 0.39; O 0.32 1.87 -0.45; O -1.70 0.79 0.92; O -1.25 0.06 -1.98; Nb -1.15 2.64 0.16; O 0.19 -2.26 -2.16; O 1.39 -0.10 -2.86; Nb 1.42 -2.82 -0.67; O 1.38 -0.38 2.93; Nb -0.48 -0.88 -3.22; O 2.10 2.01 1.71; Nb -1.02 -3.02 1.60; O -2.50 -1.92 1.71; Nb 3.16 -0.32 -1.68"}, "highest_top": {"distance_from_the_lowest_site_Å": 7.2, "film's_bonds_changed_since_then": {"broken": {"Nb–O": 13}, "made": {"Nb–O": 10}}, "neighbours_Å": "O 1.88, O 1.96, O 1.98, O 1.99", "guest's_Bader_charge_e": 1.19, "cell's_moment_μB": 1.0, "guest's_Hirshfeld_moment_μB": 0.63, "highest_filled_level": {"over_the_film's_valence_edge_eV": -0.01, "share_on_the_guest": 0.53}, "lowest_empty_level": {"over_the_film's_valence_edge_eV": 1.45, "share_on_the_guest": 0.6}, "film's_strain_energy_eV": 1.62, "atoms_within_3.6_Å_of_the_guest_xyz": "O 0.00 -1.87 0.15; O -1.42 1.29 0.41; O 1.91 -0.32 0.37; O 0.76 1.11 -1.47; O 0.92 1.93 1.48; Nb 1.94 1.77 -0.12; O -0.55 -0.78 -2.57; Nb 1.90 -2.34 0.42; O -2.37 -1.96 0.02; Nb -2.99 1.21 -0.59; Nb -2.00 -1.88 -2.05; O -3.06 -0.21 -1.76; Nb -0.76 2.73 2.14; O 1.36 -0.95 3.19"}, "hops": [{"top_eV": 0.48, "neighbours_at_the_top_Å": "O 1.94, O 1.95, O 2.05, O 2.21, O 2.43, O 2.52", "next_site_eV": 0.12, "neighbours_there_Å": "O 1.90, O 1.91, O 1.92, O 1.99", "guest_moves_Å": 1.5, "film's_largest_move_Å": 1.0}, {"top_eV": 0.74, "top_is": "a site with next to no barrier beside it", "neighbours_at_the_top_Å": "O 1.81, O 1.90, O 1.91, O 2.22", "next_site_eV": 0.49, "neighbours_there_Å": "O 1.85, O 1.88, O 2.05, O 2.14", "guest_moves_Å": 0.9, "film's_largest_move_Å": 1.0, "lesser_sites_passed": 4}, {"top_eV": 1.14, "top_is": "the highest point of a pull or a band, as no saddle converged", "neighbours_at_the_top_Å": "O 1.88, O 1.93, O 1.94, O 1.99, O 2.48", "next_site_eV": 0.66, "neighbours_there_Å": "O 1.90, O 1.92, O 1.93, O 1.95", "guest_moves_Å": 1.6, "film's_largest_move_Å": 1.8}, {"top_eV": 1.77, "neighbours_at_the_top_Å": "O 1.91, O 1.92, O 1.98, O 2.16", "next_site_eV": 0.88, "neighbours_there_Å": "O 1.86, O 1.88, O 2.03, O 2.04, O 2.58", "guest_moves_Å": 4.5, "film's_largest_move_Å": 0.6, "lesser_sites_passed": 5}, {"neighbours_at_the_top_Å": "O 1.88, O 1.96, O 1.98, O 1.99", "next_site_eV": 1.28, "neighbours_there_Å": "O 1.84, O 1.87, O 1.87, O 1.95", "guest_moves_Å": 3.8, "film's_largest_move_Å": 1.0, "lesser_sites_passed": 1}, {"top_eV": 1.65, "neighbours_at_the_top_Å": "O 1.84, O 1.88, O 1.93, O 2.58", "next_site_eV": 1.05, "neighbours_there_Å": "O 1.92, O 1.93, O 1.96, O 2.06, O 2.16", "guest_moves_Å": 2.5, "film's_largest_move_Å": 0.4, "lesser_sites_passed": 2}], "film's_bonds_changed_at_the_end": {"broken": {"Nb–O": 13}, "made": {"Nb–O": 12}}, "lasting_change_in_the_film_eV": -0.34}}}, "run_times": ["further relaxations at one charge, in r²SCAN at the searches' cutoff, in our DFT code, 2 runs (106 atoms): 137 to 142 s each on one H200.", "a stretch of the search for hops, in r²SCAN at the searches' cutoff, in our DFT code, 3 runs (106 atoms): 769 to 3,125 s each on one H200.", "bands that could complete a lower chain, in r²SCAN at the searches' cutoff, in our DFT code, 2 runs (106 atoms): 62 to 73 s each on one H100.", "single points in r²SCAN, with the search for lower states, in our DFT code, 9 runs (105 to 106 atoms): 100 to 781 s each on 8 vCPUs (AMD EPYC, AMD EPYC 9755).", "single points in r²SCAN, then r²SCAN+rVV10, then PBEsol, with the search for lower states, in our DFT code, 6 runs (106 atoms): 254 to 335 s each on 8 vCPUs (AMD EPYC, AMD EPYC 9755).", "single points in HSE06, then DD-PBE0, with the search for lower states, in our DFT code, 3 runs (106 atoms): 23 to 33 s each on one H200.", "relaxations of the film with the guest taken out, in r²SCAN at the searches' cutoff, in our DFT code, 3 runs (105 atoms): 280 to 330 s each on 4 vCPUs (AMD EPYC, AMD EPYC 9755).", "searches for saddles and their ends with a learned potential, and not DFT, 4 runs (106 atoms): 422 to 621 s each on one shared H100.", "saddles from proposed paths, in r²SCAN at the searches' cutoff, in our DFT code (106 atoms): 199 s on one H200.", "a stretch of the search for hops, in r²SCAN at the searches' cutoff, in our DFT code, 2 runs (106 atoms): 1,210 to 2,320 s each on one H100.", "saddles from proposed paths, in r²SCAN at the searches' cutoff, in our DFT code (106 atoms): 290 s on one H100.", "single points in HSE06, then DD-PBE0, with the search for lower states, in our DFT code, 3 runs (106 atoms): 24 to 35 s each on one H100."]}